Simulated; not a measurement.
{"formula": "GaAl4Sb5", "space_group": "Imm2", "property": "point defect", "of": {"defect": "Mg on Ga's site"}, "method": {"name": "HSE06 supercell at one k-point, with the atoms held where r²SCAN+rVV10 left them after a search in PBEsol, and corrected for its size", "program": "VASP 6.6.1, with our DFT code for the band gap and the permittivities, and pydefect 0.10.1 for the correction", "known_error": "Only two deep acceptors' levels were checked, which were 0.06 and 0.13 eV deeper than measured."}, "notes": ["Charges from +1 to −1 were calculated, in a supercell of 50 atoms whose images lie 10.7 Å apart. There, at one mean-value k-point, away from Γ, VASP relaxed six defect structures with PBEsol, and then, with r²SCAN+rVV10, the best at each charge that the defect held. A relaxation stops, often at its first step in the second functional, once it is predicted to gain under 4 meV more in the first or 8 meV in the second, and that gain is counted. One that runs out of steps may have up to 50 meV left. The size correction (after Kumagai and Oba) uses a static permittivity of 12.2 to 12.3 by axis.", "Only the nearest neighbours are listed, so longer bonds may be left out.", "A shallow level's depth isn't the hybrid's own, since the model takes its mass and permittivity from the study in r²SCAN.", "The remaining notes are on the crystal's structure and ground state.", "The gap in r²SCAN+rVV10 is typically 20 to 30% too narrow, by our tests.", "With spin–orbit coupling a gap in r²SCAN+rVV10 is usually too narrow, so it needn't be nearer the real one than the gap without."], "caution": "Some of these results are doubtful; see the notes after them.", "values": {"host_band_gap_eV": 1.6, "stable_charges": [0, -1], "transition_levels": [{"charges": "0/-1", "above_valence_band_eV": 0.03, "below_conduction_band_eV": 1.57, "kind": "shallow acceptor"}]}, "structure": {"cell": {"a": 4.35, "b": 21.729, "c": 6.142}, "sites": [["Ga", "2a", 0, 0, 0], ["Al", "4d", 0, 0.1996, 0.0005], ["Al", "4d", 0, 0.4004, 0.0001], ["Sb", "2b", 0, 0.5, 0.7476], ["Sb", "4d", 0, 0.0994, 0.7503], ["Sb", "4d", 0, 0.2999, 0.7506]], "relaxed_in": "r²SCAN+rVV10", "starting_structure": "a calculated one from the Materials Project"}, "ground_state": {"method": "r²SCAN+rVV10", "program": "our DFT code", "energy_above_hull_meV_per_atom": 1, "magnetic_order": "none"}, "notes_on_the_results": {"notes": ["VASP then ran HSE06 on two of the defect's structures and on the perfect cell, with the atoms held. Those are the states that were stable in r²SCAN or might become so, and the hybrid hasn't tested any other charge. The valence-band top is the perfect cell's highest level, moved by r²SCAN's step from its k-point to the true top, and the gap of 1.6 eV is HSE06's by our DFT code. These values leave out spin–orbit coupling, which narrows the ground state's gap by 0.22 eV.", "As the Fermi level rises through the gap, the defect's charge goes from 0 to −1. (0/−1) is shallow: no deeper state of its hole was found, and a hydrogen-like model with a calculated band mass of 0.33 free-electron masses binds it by roughly 0.031 eV. No positive state was found to be stable in the gap.", "Counting from the valence-band top, the study from r²SCAN+rVV10's energies, in the same gap, has (0/−1) shallow, about 0.031 eV from the valence-band top by a hydrogen-like model.", "At a charge of −1, it has 4 Sb at 2.74 Å, where Ga had 4 Sb at 2.65 Å.", "In HSE06 some of the charge is in a band at a charge of 0, so that state is left out.", "These further numbers aren't settled. A state at a charge of 0 isn't counted, since some of the charge is in a band. If it is counted, then by HSE06's own states, at 0 and −1, (0/−1) lies 0.15 eV above the valence-band top. The energy of so spread a hole depends on the cell. At its one k-point, the perfect crystal's highest filled level lies 0.14 eV below the valence-band top, and the hole gains up to 0.09 eV by exchange with itself."]}, "run_times": {"this_property": ["Our DFT code, r²SCAN single point, 2 runs (10 atoms): 7 s (36 k-points) and 18 s (200 k-points) on 4 vCPUs (Intel Xeon).", "Our DFT code, r²SCAN single point with band energies, 4 runs (10 atoms): from 9 s (36 k-points, bands at 10 k-points) to 20 s (36 k-points, bands at 62 k-points) on 4 vCPUs, summing to 60 s.", "Our DFT code, HSE06 single point with band energies (10 atoms, 64 k-points, bands at 3 k-points): 2.0 min on 16 vCPUs (AMD EPYC).", "Our DFT code, r²SCAN DFPT Γ-point phonons, permittivity and Born charges with their ground state (10 atoms, 64 k-points, 432-point k-mesh for the density and further k-points of its own for the field's response): 2.0 min on 16 vCPUs (AMD EPYC).", "pydefect, finite-size charge corrections, 6 runs: 2 to 3 s each on 4 vCPUs, summing to 15 s.", "Its runs, timed or not, include those on the perfect crystal, and the semilocal search for the defect's structures."]}}